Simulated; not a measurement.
{"formula": "TiCuGeAs", "space_group": "P4/nmm", "property": "electric field gradients and quadrupole couplings", "method": {"name": "r²SCAN", "program": "dft", "known_error": "In our tests on 74 crystals, 83 quadrupole couplings of various elements lay typically 10% from the measured ones, and within 25% four times in five, though small ones can be far off."}, "notes": ["The gradients are for atoms at rest. Vzz is the tensor's principal value of largest size. A coupling is the size of eQVzz/h, for the isotope's tabulated quadrupole moment Q (Stone, IAEA, INDC(NDS)-0833, 2021)."], "caution": "Some of these results are doubtful; see the notes after them.", "values": {"sites": {"Ti": {"Vzz_1e21_V_per_m2": -0.12, "asymmetry": 0.0, "isotope": "49Ti", "quadrupole_coupling_size_MHz": 0.719, "highest_NQR_line_MHz": 0.154}, "Cu": {"Vzz_1e21_V_per_m2": 1.99, "asymmetry": 0.0, "Vzz_axis": "along c", "isotope": "63Cu", "quadrupole_coupling_size_MHz": 10.6, "highest_NQR_line_MHz": 5.29}, "Ge": {"Vzz_1e21_V_per_m2": -10.8, "asymmetry": 0.0, "isotope": "73Ge", "quadrupole_coupling_size_MHz": 51.4, "highest_NQR_line_MHz": 8.57}, "As": {"Vzz_1e21_V_per_m2": 9.53, "asymmetry": 0.0, "isotope": "75As", "quadrupole_coupling_size_MHz": 71.6, "highest_NQR_line_MHz": 35.8}}}, "structure": {"origin_choice": 2, "cell": {"a": 3.605, "c": 9.329}, "sites": [["Ti", "2c", 0.25, 0.25, 0.2786], ["Cu", "2a", 0.75, 0.25, 0], ["Ge", "2b", 0.75, 0.25, 0.5], ["As", "2c", 0.25, 0.25, 0.815]], "relaxed_in": "r²SCAN", "starting_structure": "a calculated one from the Materials Project"}, "ground_state": {"method": "r²SCAN", "program": "dft", "energy_above_hull_meV_per_atom": 72, "magnetic_order": "none"}, "notes_on_the_results": {"notes": ["By Löwdin's projections, Cu's d orbitals hold 9.75 electrons, and dxy + dx²−y² − (dxz + dyz)/2 − dz² is +0.02, with z along the axis of Vzz. These counts move charge from anions to cations, so they compare only between sites with like neighbours, and to about 0.03 electron. A positive imbalance makes Vzz more positive, but uneven p orbitals, which aren't counted, often outweigh it.", "At Ti, Ge and As, a coarser mesh of k-points may change the gradient by up to a quarter, or by 0.04 × 10²¹ V/m² where it is small."]}, "run_times": {"this_property": ["r²SCAN single point with electric field gradients (8 atoms, 3,072 k-points): 13 s on 16 vCPUs (AMD EPYC).", "r²SCAN single point with electric field gradients (8 atoms, 1,568 k-points): 29 s on 4 vCPUs (AMD EPYC).", "r²SCAN single point (8 atoms, 726 k-points): 28 s on 4 vCPUs (AMD EPYC).", "Together these used 7.3 vCPU-minutes."]}}